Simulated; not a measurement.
{"material": "amorphous Si₀.₈Mg₀.₂O₁.₈ on SiGe", "family": "amorphous insulators on silicon, germanium and other cubic channels", "design": {"channel": "SiGe", "host": "Si", "guest": "Mg", "share": 0.2, "nitrogen": 0}, "what": "one periodic stack of amorphous Si₀.₈Mg₀.₂O₁.₈ and SiGe(001), with two interfaces", "formula": "Mg10Ge44O106Si84", "method": "A stack is periodic, with two abrupt interfaces on SiGe(001), and has no native oxide, interlayer, hydrogen or fixed charge. The insulator has just enough extra anions to take the electrons of the faces' cut bonds. The channel is an unstrained, ordered cell of eight atoms, and not a random alloy. The insulator was melted and quenched between the faces by the learned potential PET-MAD, with every mass set to 25 u, under restraints that keep the channel whole, its back bonds free of anions, the anions apart and the film unpolarised. Then r²SCAN relaxed it for up to about eight steps at one k-point, with the channel's inner planes held, and lined up the two sides by the potentials at their atoms. The insulator's edges are medians over 6 cells of the glass alone, which PET-MAD quenched and r²SCAN relaxed. They are from PBE0 with 1/ε∞ of exact exchange, in one snapshot of PET-MAD's zero-point and 300 K vibrations. The channel's edges are HSE06's at r²SCAN's lattice, with the valence edge raised as spin–orbit coupling raises r²SCAN's. The code is our DFT code, but for the channel's lattice and spin–orbit shift and the glass's ε∞, which are VASP's.", "check_against_measurements": {"summary": "This method failed its check, against internal photoemission from one group on 12 channels and photoemission from seven groups on silicon. Between channels, a change in the insulator's conduction edge over the channel's valence edge was 0.68 eV off (root mean square), where 0.5 was allowed and predicting no change gives 0.70. A change of insulator was 0.69 eV off for electrons, against 0.64, and 0.87 for holes, against 0.92. Without silica, both were about twice as far off as predicting no change. Against internal photoemission, the conduction edges of insulators other than silica lay 0.5 eV too low on silicon, on average, and 0.5 eV too high on germanium. Barriers for holes were 0.7 eV too high on average, and Al₂O₃'s and HfO₂'s on silicon 0.9 to 2.3 eV too high. Nine of the alloy channels weren't compared, SiGe among them. The channel's gap, which the barrier for electrons subtracts, is unchecked, as are the density, the permittivity and the bonds.", "properties": {}}, "caveats": ["The potential feels no long-range field, and it sets where the ions near the interface end up, and so the interface's dipole. Melting eight pairs again in r²SCAN moved their mean barriers by up to 0.7 eV, and the standard errors leave that out.", "A stack has a gap if r²SCAN gives it over 0.3 eV at its one k-point. The others are averaged in, and the mean is unsound if they are the majority.", "By our own rule, a cell is partly crystallised if its cations' strongest Bragg peak is over half a perfect crystal's. Glassy ones have 0.15 to 0.4 of it, and some lie between.", "The hybrid's gaps of these glasses can miss those of real films by about 2 eV either way. Silica's is 9.9 eV against a measured 8.9 (Afanas'ev and Stesmans, 2000)."], "this_stack": {"electron_barrier_ev": 3.351, "hole_barrier_ev": 4.475, "r2scan_gap_at_one_k_point_ev": 0.492}, "mean_of_all_stacks": {"electron_barrier_ev": 2.839, "hole_barrier_ev": 4.987, "percent_with_a_gap": 90.0}, "partly_crystallised": false, "strongest_bragg_peak_of_the_cations": 0.141, "mean_atom_of_the_channel_faces": {"bonds_to_insulator_anions": 1.938, "bonds_to_insulator_cations": 0.0, "bonds_along_the_face": 0.0, "share_with_under_four_bonds": 0.062}, "largest_force_left_ev_angstrom": 0.139, "quench_ps": 13.8, "structure_from_learned_potential": {"lattice_angstrom": [[11.106, 0.0, 0.0], [0.0, 11.106, 0.0], [0.0, 0.0, 33.958]], "sites_fractional": [["Si", 0.0297, 0.0173, 0.4171], ["Ge", 0.228, 0.2377, 0.4121], ["Si", 0.0228, 0.5147, 0.406], ["Ge", 0.2389, 0.7261, 0.409], ["Si", 0.5296, 0.0246, 0.4137], ["Ge", 0.7357, 0.2378, 0.4047], ["Si", 0.5397, 0.5057, 0.4115], ["Ge", 0.7368, 0.7357, 0.4189], ["Si", 0.1194, 0.3696, 0.3665], ["Ge", 0.3821, 0.1265, 0.3724], ["Si", 0.1245, 0.8781, 0.3715], ["Ge", 0.3897, 0.6133, 0.3711], ["Si", 0.6249, 0.3761, 0.3636], ["Ge", 0.8866, 0.1152, 0.3709], ["Si", 0.6184, 0.8704, 0.3721], ["Ge", 0.8727, 0.6268, 0.3704], ["Si", 0.9994, 0.2447, 0.3273], ["Ge", 0.2505, 0.0025, 0.3297], ["Si", 0.0021, 0.7514, 0.3294], ["Ge", 0.2502, 0.4987, 0.3283], ["Si", 0.4988, 0.2488, 0.3272], ["Ge", 0.747, 0.9955, 0.33], ["Si", 0.5012, 0.7485, 0.3289], ["Ge", 0.7519, 0.5033, 0.3263], ["Si", 0.1223, 0.125, 0.2862], ["Ge", 0.3778, 0.375, 0.2862], ["Si", 0.1223, 0.625, 0.2862], ["Ge", 0.3778, 0.875, 0.2862], ["Si", 0.6223, 0.125, 0.2862], ["Ge", 0.8778, 0.375, 0.2862], ["Si", 0.6223, 0.625, 0.2862], ["Ge", 0.8778, 0.875, 0.2862], ["Si", 0.0027, 0.0, 0.2453], ["Ge", 0.2472, 0.25, 0.2453], ["Si", 0.0027, 0.5, 0.2453], ["Ge", 0.2472, 0.75, 0.2453], ["Si", 0.5027, 0.0, 0.2453], ["Ge", 0.7472, 0.25, 0.2453], ["Si", 0.5027, 0.5, 0.2453], ["Ge", 0.7472, 0.75, 0.2453], ["Si", 0.1223, 0.375, 0.2044], ["Ge", 0.3778, 0.125, 0.2044], ["Si", 0.1223, 0.875, 0.2044], ["Ge", 0.3778, 0.625, 0.2044], ["Si", 0.6223, 0.375, 0.2044], ["Ge", 0.8778, 0.125, 0.2044], ["Si", 0.6223, 0.875, 0.2044], ["Ge", 0.8778, 0.625, 0.2044], ["Si", 0.0027, 0.25, 0.1635], ["Ge", 0.2472, 0.0, 0.1635], ["Si", 0.0027, 0.75, 0.1635], ["Ge", 0.2472, 0.5, 0.1635], ["Si", 0.5027, 0.25, 0.1635], ["Ge", 0.7472, 0.0, 0.1635], ["Si", 0.5027, 0.75, 0.1635], ["Ge", 0.7472, 0.5, 0.1635], ["Si", 0.1223, 0.125, 0.1226], ["Ge", 0.3778, 0.375, 0.1226], ["Si", 0.1223, 0.625, 0.1226], ["Ge", 0.3778, 0.875, 0.1226], ["Si", 0.6223, 0.125, 0.1226], ["Ge", 0.8778, 0.375, 0.1226], ["Si", 0.6223, 0.625, 0.1226], ["Ge", 0.8778, 0.875, 0.1226], ["Si", 0.001, 0.0034, 0.0823], ["Ge", 0.2454, 0.256, 0.0826], ["Si", 0.9964, 0.506, 0.0824], ["Ge", 0.2483, 0.752, 0.0812], ["Si", 0.5006, 0.0017, 0.0848], ["Ge", 0.7499, 0.2528, 0.0801], ["Si", 0.5012, 0.4984, 0.0813], ["Ge", 0.7448, 0.7561, 0.0837], ["Si", 0.1188, 0.3843, 0.0427], ["Ge", 0.3931, 0.1392, 0.0466], ["Si", 0.1264, 0.8867, 0.042], ["Ge", 0.38, 0.626, 0.0408], ["Si", 0.6215, 0.3789, 0.0391], ["Ge", 0.8877, 0.1304, 0.0396], ["Si", 0.6169, 0.8799, 0.0447], ["Ge", 0.8802, 0.6436, 0.0434], ["Si", 0.0419, 0.2354, 0.002], ["Ge", 0.2523, 0.0323, 0.0065], ["Si", 0.0189, 0.7534, 0.0028], ["Ge", 0.2201, 0.5305, 0.0018], ["Si", 0.5214, 0.2336, 0.9997], ["Ge", 0.7267, 0.0195, 0.005], ["Si", 0.5179, 0.7412, 0.004], ["Ge", 0.7285, 0.5405, 0.0058], ["O", 0.9934, 0.4977, 0.7731], ["O", 0.1249, 0.1215, 0.4295], ["O", 0.9415, 0.1218, 0.8312], ["Mg", 0.0443, 0.0087, 0.8634], ["Si", 0.8971, 0.9303, 0.9421], ["O", 0.5189, 0.8534, 0.7086], ["O", 0.3427, 0.5169, 0.4656], ["Si", 0.0704, 0.2904, 0.8626], ["Si", 0.6728, 0.4111, 0.7183], ["O", 0.3192, 0.061, 0.5113], ["O", 0.1686, 0.2537, 0.83], ["Si", 0.2773, 0.6227, 0.4893], ["Si", 0.4822, 0.8039, 0.8622], ["O", 0.3809, 0.3694, 0.8546], ["Si", 0.0327, 0.1057, 0.6854], ["O", 0.096, 0.228, 0.7009], ["O", 0.9042, 0.822, 0.5195], ["O", 0.1874, 0.3995, 0.7431], ["O", 0.2958, 0.7924, 0.6911], ["O", 0.519, 0.7362, 0.5718], ["O", 0.9583, 0.18, 0.5868], ["O", 0.8051, 0.5236, 0.8209], ["Si", 0.9865, 0.9313, 0.5045], ["Si", 0.6956, 0.8741, 0.8104], ["O", 0.1778, 0.2592, 0.6085], ["O", 0.7005, 0.2701, 0.7102], ["O", 0.9447, 0.3505, 0.8493], ["Si", 0.2428, 0.3852, 0.6197], ["Si", 0.4766, 0.3959, 0.5644], ["Mg", 0.1894, 0.6202, 0.5653], ["O", 0.8882, 0.5896, 0.6558], ["O", 0.2613, 0.3745, 0.6683], ["O", 0.3399, 0.7692, 0.8498], ["O", 0.2033, 0.8319, 0.7595], ["O", 0.7639, 0.0055, 0.8168], ["Mg", 0.9209, 0.7792, 0.8672], ["O", 0.9965, 0.4569, 0.4487], ["O", 0.8856, 0.122, 0.6855], ["O", 0.6863, 0.4959, 0.6813], ["O", 0.1271, 0.9131, 0.5161], ["O", 0.9846, 0.387, 0.5208], ["O", 0.545, 0.6809, 0.8735], ["O", 0.9086, 0.9311, 0.895], ["O", 0.3147, 0.1505, 0.8796], ["O", 0.6196, 0.6487, 0.9879], ["Si", 0.2189, 0.7612, 0.8776], ["O", 0.8366, 0.1276, 0.7573], ["O", 0.4139, 0.0185, 0.6828], ["Si", 0.35, 0.1332, 0.7631], ["O", 0.7836, 0.3072, 0.4458], ["Mg", 0.5235, 0.3519, 0.8175], ["O", 0.2282, 0.0567, 0.7741], ["O", 0.731, 0.7279, 0.6933], ["O", 0.4399, 0.8494, 0.6295], ["Si", 0.3868, 0.7803, 0.5888], ["Si", 0.1365, 0.5206, 0.7637], ["O", 0.2288, 0.4854, 0.9517], ["Si", 0.3739, 0.8858, 0.9361], ["Si", 0.5254, 0.0004, 0.7144], ["O", 0.3899, 0.2084, 0.8037], ["Si", 0.0958, 0.1445, 0.6006], ["O", 0.4805, 0.5184, 0.8043], ["O", 0.7032, 0.3041, 0.8368], ["O", 0.8102, 0.5051, 0.9634], ["Si", 0.7171, 0.7317, 0.7397], ["Si", 0.7706, 0.1427, 0.7138], ["O", 0.3226, 0.2226, 0.7272], ["O", 0.7807, 0.4595, 0.891], ["O", 0.7766, 0.7784, 0.8337], ["O", 0.0508, 0.1756, 0.8944], ["O", 0.8152, 0.1854, 0.9096], ["O", 0.2655, 0.3144, 0.455], ["Si", 0.2174, 0.3082, 0.7078], ["O", 0.9658, 0.817, 0.9634], ["O", 0.0987, 0.8269, 0.862], ["O", 0.9688, 0.0541, 0.9547], ["Mg", 0.3351, 0.5371, 0.837], ["O", 0.0059, 0.9589, 0.785], ["O", 0.4741, 0.9946, 0.457], ["Mg", 0.8467, 0.3289, 0.4944], ["O", 0.9245, 0.0486, 0.5255], ["O", 0.1394, 0.571, 0.5034], ["Si", 0.2598, 0.7231, 0.7312], ["Si", 0.3118, 0.2449, 0.8444], ["O", 0.4348, 0.2732, 0.9653], ["O", 0.6413, 0.1145, 0.4209], ["O", 0.6691, 0.6464, 0.6239], ["Si", 0.8077, 0.4003, 0.8481], ["Mg", 0.7776, 0.146, 0.8567], ["Si", 0.6389, 0.1666, 0.5522], ["O", 0.2673, 0.7411, 0.4597], ["O", 0.3776, 0.6444, 0.7464], ["O", 0.1655, 0.058, 0.5713], ["Mg", 0.706, 0.64, 0.8609], ["O", 0.3328, 0.8914, 0.5621], ["O", 0.662, 0.0475, 0.708], ["O", 0.0772, 0.997, 0.7146], ["Si", 0.8923, 0.0521, 0.793], ["O", 0.9794, 0.2821, 0.961], ["Si", 0.6252, 0.6407, 0.5781], ["Si", 0.8561, 0.1288, 0.5578], ["Si", 0.3948, 0.371, 0.4738], ["Si", 0.8563, 0.5358, 0.7738], ["O", 0.1187, 0.653, 0.9926], ["Si", 0.9428, 0.1776, 0.929], ["O", 0.1658, 0.1615, 0.9884], ["O", 0.6278, 0.6121, 0.4257], ["O", 0.7711, 0.4398, 0.7525], ["O", 0.748, 0.6704, 0.5532], ["O", 0.5594, 0.8781, 0.8287], ["O", 0.8297, 0.6761, 0.9027], ["Si", 0.494, 0.5647, 0.7595], ["O", 0.609, 0.6521, 0.7576], ["O", 0.1524, 0.4907, 0.6073], ["O", 0.4556, 0.2268, 0.4773], ["O", 0.559, 0.272, 0.5711], ["O", 0.1448, 0.3846, 0.8899], ["O", 0.8386, 0.6716, 0.7595], ["O", 0.3749, 0.3965, 0.5994], ["O", 0.6216, 0.1316, 0.9891], ["Si", 0.8867, 0.6869, 0.5378], ["O", 0.9774, 0.9533, 0.4567], ["O", 0.4724, 0.0556, 0.7557], ["O", 0.2832, 0.6977, 0.6055], ["O", 0.7633, 0.9399, 0.9609], ["O", 0.9916, 0.6593, 0.5699], ["Mg", 0.0066, 0.5744, 0.6187], ["O", 0.3266, 0.0118, 0.957], ["O", 0.0754, 0.0721, 0.642], ["O", 0.7312, 0.0838, 0.5803], ["O", 0.7046, 0.8604, 0.763], ["O", 0.5103, 0.4043, 0.4434], ["Si", 0.8588, 0.5471, 0.9213], ["Si", 0.2394, 0.9763, 0.5399], ["O", 0.2009, 0.5499, 0.804], ["Si", 0.014, 0.5015, 0.4948], ["O", 0.3251, 0.659, 0.5311], ["O", 0.4392, 0.8104, 0.9709], ["O", 0.7679, 0.2272, 0.5328], ["O", 0.573, 0.5052, 0.5692], ["O", 0.465, 0.8997, 0.8994], ["Si", 0.1314, 0.9581, 0.7567], ["Mg", 0.3258, 0.1837, 0.9337], ["O", 0.0047, 0.538, 0.9221], ["O", 0.2055, 0.6142, 0.8857], ["O", 0.4103, 0.3931, 0.5226], ["O", 0.5589, 0.0785, 0.5254], ["Si", 0.1443, 0.5091, 0.9137], ["O", 0.5375, 0.4367, 0.7374], ["O", 0.2532, 0.8183, 0.9208], ["Si", 0.4496, 0.0931, 0.4928], ["Si", 0.7504, 0.6157, 0.6614], ["Si", 0.4098, 0.8693, 0.674], ["O", 0.1506, 0.6271, 0.7302], ["O", 0.1181, 0.6212, 0.4133], ["O", 0.9027, 0.5976, 0.5001]]}, "structure_after_r2scan": {"lattice_angstrom": [[11.106, 0.0, 0.0], [0.0, 11.106, 0.0], [0.0, 0.0, 33.958]], "sites_fractional": [["Si", 0.0249, 0.0092, 0.4144], ["Ge", 0.2187, 0.2331, 0.4102], ["Si", 0.0172, 0.5148, 0.4007], ["Ge", 0.2357, 0.7246, 0.4067], ["Si", 0.5289, 0.0207, 0.4104], ["Ge", 0.7318, 0.2413, 0.4047], ["Si", 0.5308, 0.4963, 0.4084], ["Ge", 0.7234, 0.7261, 0.4272], ["Si", 0.1165, 0.3656, 0.3633], ["Ge", 0.3783, 0.1253, 0.3703], ["Si", 0.1231, 0.8758, 0.3695], ["Ge", 0.3872, 0.6128, 0.3696], ["Si", 0.6252, 0.3743, 0.3617], ["Ge", 0.8812, 0.1145, 0.3712], ["Si", 0.6244, 0.8634, 0.3709], ["Ge", 0.86, 0.6371, 0.3698], ["Si", 0.9949, 0.24, 0.3265], ["Ge", 0.2484, 0.0008, 0.3285], ["Si", 0.9993, 0.7491, 0.3289], ["Ge", 0.2489, 0.4974, 0.3276], ["Si", 0.4981, 0.2476, 0.3265], ["Ge", 0.745, 0.9945, 0.3294], ["Si", 0.5017, 0.7477, 0.3284], ["Ge", 0.7518, 0.504, 0.3259], ["Si", 0.1223, 0.125, 0.2862], ["Ge", 0.3778, 0.375, 0.2862], ["Si", 0.1223, 0.625, 0.2862], ["Ge", 0.3778, 0.875, 0.2862], ["Si", 0.6223, 0.125, 0.2862], ["Ge", 0.8778, 0.375, 0.2862], ["Si", 0.6223, 0.625, 0.2862], ["Ge", 0.8778, 0.875, 0.2862], ["Si", 0.0027, 0.0, 0.2453], ["Ge", 0.2472, 0.25, 0.2453], ["Si", 0.0027, 0.5, 0.2453], ["Ge", 0.2472, 0.75, 0.2453], ["Si", 0.5027, 0.0, 0.2453], ["Ge", 0.7472, 0.25, 0.2453], ["Si", 0.5027, 0.5, 0.2453], ["Ge", 0.7472, 0.75, 0.2453], ["Si", 0.1223, 0.375, 0.2044], ["Ge", 0.3778, 0.125, 0.2044], ["Si", 0.1223, 0.875, 0.2044], ["Ge", 0.3778, 0.625, 0.2044], ["Si", 0.6223, 0.375, 0.2044], ["Ge", 0.8778, 0.125, 0.2044], ["Si", 0.6223, 0.875, 0.2044], ["Ge", 0.8778, 0.625, 0.2044], ["Si", 0.0027, 0.25, 0.1635], ["Ge", 0.2472, 0.0, 0.1635], ["Si", 0.0027, 0.75, 0.1635], ["Ge", 0.2472, 0.5, 0.1635], ["Si", 0.5027, 0.25, 0.1635], ["Ge", 0.7472, 0.0, 0.1635], ["Si", 0.5027, 0.75, 0.1635], ["Ge", 0.7472, 0.5, 0.1635], ["Si", 0.1223, 0.125, 0.1226], ["Ge", 0.3778, 0.375, 0.1226], ["Si", 0.1223, 0.625, 0.1226], ["Ge", 0.3778, 0.875, 0.1226], ["Si", 0.6223, 0.125, 0.1226], ["Ge", 0.8778, 0.375, 0.1226], ["Si", 0.6223, 0.625, 0.1226], ["Ge", 0.8778, 0.875, 0.1226], ["Si", 0.0005, 0.0027, 0.0817], ["Ge", 0.2455, 0.2553, 0.0818], ["Si", 0.9961, 0.5055, 0.0816], ["Ge", 0.2479, 0.751, 0.0808], ["Si", 0.4996, 0.0016, 0.0841], ["Ge", 0.749, 0.2528, 0.0794], ["Si", 0.4996, 0.4977, 0.0806], ["Ge", 0.7451, 0.7554, 0.0829], ["Si", 0.1166, 0.3818, 0.0409], ["Ge", 0.3906, 0.1367, 0.0442], ["Si", 0.1235, 0.8824, 0.0406], ["Ge", 0.3765, 0.6237, 0.039], ["Si", 0.618, 0.3761, 0.0375], ["Ge", 0.8851, 0.1273, 0.0381], ["Si", 0.6142, 0.877, 0.0435], ["Ge", 0.8783, 0.6407, 0.0411], ["Si", 0.0386, 0.2319, 0.9999], ["Ge", 0.2479, 0.0285, 0.0049], ["Si", 0.0179, 0.7494, 0.0003], ["Ge", 0.2157, 0.5273, 0.9991], ["Si", 0.5198, 0.2297, 0.9967], ["Ge", 0.7229, 0.0162, 0.0035], ["Si", 0.5165, 0.7375, 0.0022], ["Ge", 0.7251, 0.5364, 0.004], ["O", 0.9877, 0.4796, 0.7676], ["O", 0.1194, 0.1142, 0.426], ["O", 0.9353, 0.1021, 0.8278], ["Mg", 0.0374, 0.0003, 0.8636], ["Si", 0.89, 0.9244, 0.9403], ["O", 0.5132, 0.8341, 0.7039], ["O", 0.3328, 0.5091, 0.4639], ["Si", 0.0658, 0.2825, 0.8596], ["Si", 0.6595, 0.3938, 0.7173], ["O", 0.3065, 0.0412, 0.5059], ["O", 0.1605, 0.2402, 0.8267], ["Si", 0.2626, 0.6118, 0.4874], ["Si", 0.4726, 0.7961, 0.8601], ["O", 0.3753, 0.3515, 0.8486], ["Si", 0.0196, 0.0895, 0.6811], ["O", 0.0839, 0.2117, 0.6961], ["O", 0.9029, 0.7867, 0.5109], ["O", 0.1817, 0.3784, 0.7396], ["O", 0.2906, 0.7726, 0.6871], ["O", 0.5048, 0.7149, 0.5667], ["O", 0.9474, 0.1627, 0.5802], ["O", 0.8003, 0.5089, 0.8164], ["Si", 0.9765, 0.9075, 0.5007], ["Si", 0.6859, 0.8588, 0.8074], ["O", 0.1641, 0.2451, 0.6034], ["O", 0.6874, 0.2538, 0.7077], ["O", 0.9387, 0.3369, 0.8452], ["Si", 0.2307, 0.3683, 0.6165], ["Si", 0.4671, 0.379, 0.5618], ["Mg", 0.1738, 0.6069, 0.564], ["O", 0.864, 0.5546, 0.6515], ["O", 0.2518, 0.3536, 0.6644], ["O", 0.3303, 0.7644, 0.8472], ["O", 0.1879, 0.8117, 0.7537], ["O", 0.7539, 0.9903, 0.8135], ["Mg", 0.911, 0.7712, 0.8653], ["O", 0.993, 0.4581, 0.443], ["O", 0.8728, 0.1076, 0.6821], ["O", 0.6562, 0.4797, 0.6799], ["O", 0.1164, 0.8944, 0.5132], ["O", 0.9853, 0.3525, 0.5117], ["O", 0.5352, 0.6741, 0.8723], ["O", 0.8977, 0.923, 0.8928], ["O", 0.3072, 0.1359, 0.8762], ["O", 0.6179, 0.6458, 0.9852], ["Si", 0.2116, 0.7538, 0.8759], ["O", 0.8259, 0.1125, 0.7546], ["O", 0.4076, 0.9983, 0.6774], ["Si", 0.3367, 0.111, 0.759], ["O", 0.7659, 0.3181, 0.4461], ["Mg", 0.5186, 0.3445, 0.8124], ["O", 0.2139, 0.0357, 0.7691], ["O", 0.7231, 0.7079, 0.6901], ["O", 0.4347, 0.8286, 0.6251], ["Si", 0.3748, 0.7631, 0.5849], ["Si", 0.1311, 0.5007, 0.7595], ["O", 0.2216, 0.4766, 0.9487], ["Si", 0.3686, 0.8775, 0.9343], ["Si", 0.5158, 0.981, 0.7102], ["O", 0.3761, 0.1866, 0.7989], ["Si", 0.0835, 0.129, 0.5959], ["O", 0.473, 0.516, 0.8049], ["O", 0.6976, 0.2925, 0.8328], ["O", 0.7984, 0.4946, 0.96], ["Si", 0.7111, 0.7148, 0.7368], ["Si", 0.7593, 0.127, 0.7114], ["O", 0.3114, 0.1981, 0.722], ["O", 0.7743, 0.4515, 0.8868], ["O", 0.7667, 0.7632, 0.8309], ["O", 0.0448, 0.1699, 0.8916], ["O", 0.8118, 0.1828, 0.906], ["O", 0.2494, 0.3105, 0.4532], ["Si", 0.2075, 0.287, 0.7041], ["O", 0.9622, 0.8123, 0.9608], ["O", 0.0908, 0.8195, 0.8604], ["O", 0.9635, 0.0482, 0.9511], ["Mg", 0.3219, 0.5202, 0.8356], ["O", 0.99, 0.9383, 0.7786], ["O", 0.4688, 0.9856, 0.4523], ["Mg", 0.8202, 0.3368, 0.4968], ["O", 0.9036, 0.0151, 0.523], ["O", 0.1248, 0.5575, 0.5004], ["Si", 0.2524, 0.7041, 0.7271], ["Si", 0.3042, 0.2273, 0.8401], ["O", 0.4363, 0.2641, 0.9606], ["O", 0.6343, 0.1167, 0.4172], ["O", 0.6508, 0.6295, 0.6214], ["Si", 0.8021, 0.3881, 0.8447], ["Mg", 0.7717, 0.133, 0.8542], ["Si", 0.6265, 0.1484, 0.5494], ["O", 0.2491, 0.7301, 0.4579], ["O", 0.3716, 0.629, 0.7433], ["O", 0.1562, 0.0437, 0.567], ["Mg", 0.695, 0.6284, 0.8603], ["O", 0.3243, 0.877, 0.5585], ["O", 0.6516, 0.031, 0.7046], ["O", 0.0665, 0.9791, 0.7089], ["Si", 0.8826, 0.0344, 0.7898], ["O", 0.9757, 0.277, 0.9585], ["Si", 0.6126, 0.6234, 0.5754], ["Si", 0.8426, 0.1066, 0.5535], ["Si", 0.3823, 0.3609, 0.471], ["Si", 0.8515, 0.5205, 0.77], ["O", 0.1153, 0.6493, 0.9869], ["Si", 0.9374, 0.1731, 0.9268], ["O", 0.1602, 0.1554, 0.9856], ["O", 0.6155, 0.6015, 0.4254], ["O", 0.7678, 0.4262, 0.7472], ["O", 0.7357, 0.6553, 0.5505], ["O", 0.5491, 0.8647, 0.825], ["O", 0.8218, 0.6665, 0.9005], ["Si", 0.4861, 0.5524, 0.7594], ["O", 0.604, 0.6334, 0.7542], ["O", 0.1401, 0.475, 0.6049], ["O", 0.4376, 0.2133, 0.4726], ["O", 0.5482, 0.2546, 0.5684], ["O", 0.1416, 0.3804, 0.8848], ["O", 0.8344, 0.6564, 0.7555], ["O", 0.3622, 0.3813, 0.5954], ["O", 0.6214, 0.1289, 0.9856], ["Si", 0.8748, 0.6615, 0.5349], ["O", 0.9717, 0.9405, 0.4532], ["O", 0.4582, 0.0324, 0.7512], ["O", 0.2689, 0.6859, 0.6029], ["O", 0.7571, 0.9351, 0.9591], ["O", 0.978, 0.6386, 0.5678], ["Mg", 0.9901, 0.5515, 0.6167], ["O", 0.3205, 0.0036, 0.9547], ["O", 0.0593, 0.0578, 0.637], ["O", 0.7182, 0.0641, 0.5766], ["O", 0.6961, 0.8432, 0.7598], ["O", 0.4909, 0.3909, 0.4377], ["Si", 0.8504, 0.5369, 0.9187], ["Si", 0.2291, 0.9596, 0.5363], ["O", 0.1944, 0.5327, 0.7996], ["Si", 0.0078, 0.4768, 0.4906], ["O", 0.3072, 0.6497, 0.5292], ["O", 0.438, 0.8025, 0.9679], ["O", 0.7553, 0.2072, 0.5287], ["O", 0.5668, 0.4858, 0.5658], ["O", 0.4562, 0.8945, 0.8966], ["Si", 0.1165, 0.9384, 0.7516], ["Mg", 0.3264, 0.1724, 0.9304], ["O", 0.9961, 0.5254, 0.9186], ["O", 0.1968, 0.606, 0.8824], ["O", 0.4054, 0.3795, 0.5191], ["O", 0.5456, 0.0656, 0.5213], ["Si", 0.1367, 0.501, 0.9111], ["O", 0.5299, 0.4157, 0.7414], ["O", 0.2484, 0.8084, 0.9189], ["Si", 0.4365, 0.0801, 0.4888], ["Si", 0.7297, 0.5928, 0.6591], ["Si", 0.4041, 0.849, 0.6696], ["O", 0.1474, 0.6037, 0.7248], ["O", 0.1172, 0.6177, 0.4021], ["O", 0.8839, 0.5559, 0.5011]]}, "definitions": "The barrier for holes is the channel's valence edge less the insulator's, and that for electrons is the insulator's conduction edge less the channel's. By our own rule, the glass's valence edge passes over one filled level for every 20 anions, which in oxides usually puts it 0.2 to 0.7 eV under the highest, and with nitrogen can put it further. Its conduction edge passes over up to as many empty levels that are spread over fewer than ten atoms.", "run_times": ["r²SCAN and HSE06 on the channel's crystal in our DFT code (8 atoms): 40 s on 16 vCPUs (AMD EPYC).", "melt, quench and vibrations of the glass with PET-MAD, 6 runs (112 atoms): 4,597 to 8,632 s each on 4 vCPUs (AMD EPYC).", "r²SCAN relaxation of the glass in our DFT code, 6 runs (112 atoms): 106 to 1,488 s each on 16 vCPUs (AMD EPYC, Intel Xeon).", "levels of the glass in our DFT code, once with HSE06 and twice with dielectric-dependent PBE0, 6 runs (112 atoms): 199 to 477 s each on 16 vCPUs (AMD EPYC, Intel Xeon).", "melt and quench of the insulator on the channel with PET-MAD, 10 runs (244 atoms): 1,240 to 1,732 s each on 16 vCPUs (AMD EPYC).", "r²SCAN relaxation of the stack in our DFT code, 10 runs (244 atoms): 248 to 652 s each on 16 vCPUs (AMD EPYC, Intel Xeon)."]}